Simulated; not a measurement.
{"title": "Diffusion of Ti through ε-TaN, by Ta vacancies", "series": ["Guests in ε-TaN, on the Ta site", "Ti in conducting nitrides, on a metal's site"], "method": "Plane-wave PAW DFT in our DFT code, in a neutral periodic cell of the ideal crystal, of fixed size, at 0 K, with no zero-point energy or spin–orbit coupling. The learned potential PET-OMat-S 1.0 proposed starting structures, and gives none of the values. r²SCAN relaxed them with quicker settings: a 2×2×2 k-mesh, a smearing of 0.2 eV, coarser grids, larger cores for a host's late metals, and plane waves that fade out around 390 eV. r²SCAN's energies are single points at those structures, on a 5×4×4 mesh (interpolated from a coarser one) with that cutoff at 510 eV and a search for lower electronic and magnetic states, and are extrapolated from a smearing of 0.1 eV to none. PBEsol, RPBE and optB86b-vdW gave single points on the coarse mesh, with spin only where r²SCAN has moments and with those structures stretched to each one's own lattice, and take r²SCAN's correction for the mesh. HSE06 did likewise at r²SCAN's lattice, for r²SCAN's lowest form and highest saddle alone, though a hybrid on so coarse a mesh is unreliable in a conductor. Tantalum has 13 valence electrons.", "search": "The potential found 27 forms and tried 87 paths between them. r²SCAN then made 18 relaxations, screened the saddles that could matter by single points, and made 8 climbing-image elastic bands, from bent starts. No saddle's vibrations were calculated. The search allows one vacancy, within 6.1 Å of the guest, and at most one host atom on a wrong site, so it leaves out clusters of vacancies. This is diffusion through the perfect lattice, while in a real film grain boundaries are often much faster.", "definitions": "The migration barrier is the highest saddle of the lowest path found on which the guest can travel without end, over the defect's lowest form. The pair has to travel as a whole, so the vacancy must also get round the guest, or leave it and come back. A binding energy is positive where the two attract. The activation energies are the highest saddle over the lone guest on its site, with and without the cost of making the vacancy, and hold at low temperature while few guests are paired. But where a vacancy costs less than the binding energy, most guests on these sites are paired in equilibrium, so the one with equilibrium vacancies counts from the pair, and equals the migration barrier. Clusters aren't allowed for. A guest that prefers another sort of site has to pay that difference too. A removed host atom goes to a reservoir at either of two limits. Each is where the host meets that pure element (body-centred cubic Ta; N₂ gas) or, if that comes first, where the other element's vacancies cost nothing. Each method has its own limits, which are named as in r²SCAN. These are outer bounds, which ignore antisites, the host's other compounds and any that the guest would form. A relaxation volume is by how much the defect would swell the crystal at a fixed shape (which the bulk modulus also assumes), and directions are on the conventional cell's three axes.", "known_errors": "Against measurements, the main method's activation energies with equilibrium vacancies, taken at a pure element's chemical potential or midway between the two and not at these records' narrower limits, were 51% off on average (2.25 eV, and at worst 101% too high, for Mo in MoSi₂) for 10 cases in TiC, ZrC, NbC, NiAl, MoSi₂, TiSi₂, CoSi₂ and TiN, and 9 were too high. That misses our mark for the values. The other functionals erred alike. The cell's size and the search's limits explain a part. The rest, which wasn't tested, is probably that real samples are off stoichiometry, and diffuse by clusters of defects or along boundaries. So diffusion in a real film may be many decades faster. The barrier wasn't checked apart from the other terms. In tests, a final mesh 1.6 times as dense moved 9 barriers by 0.01 eV on average (0.4% of their size, and 0.03 eV at most), and 21 vacancies' formation energies by 0.03 eV on average (1.4% of their size, and 0.13 eV at most). Cells of twice the size moved 14 barriers by 0.09 eV on average (3.0% of their size, and 0.39 eV at most), and 12 vacancies' formation energies by 0.07 eV on average (2.3% of their size, and 0.29 eV at most). VASP in our DFT code's place moved 7 barriers by 0.01 eV on average (0.3% of their size, and 0.02 eV at most), and 4 vacancies' formation energies by 0.01 eV on average (0.3% of their size, and 0.02 eV at most). The search can miss a lower path or form. Of 53 routes that a test searched again, twice as hard and with other potentials, 4 ended with a saddle or a resting form over 0.1 eV lower, and 2 with one that much higher, by up to 23% of the barrier. Binding energies are less sure in proportion. The denser mesh moved 7 of them by 0.03 eV on average (9% of their size, and 0.06 eV at most), and the larger cells moved 10 by 0.04 eV (10%, and 0.14 eV at most).", "host": {"name": "ε-TaN", "structure": "the hexagonal ε phase", "space_group": "P-62m (189)", "r²SCAN lattice constants, Å": [5.201, 5.201, 2.909], "r²SCAN bulk modulus, GPa": 324, "supercell": "270 sites, at least 14.55 Å from their images", "formation energy, eV per atom": {"r²SCAN": -1.35, "PBEsol": -1.34, "RPBE": -0.98, "optB86b-vdW": -1.34}, "r²SCAN mean Bader charges, e": {"Ta": 1.72, "N": -1.72}, "r²SCAN chemical potentials, in eV from the pure elements'": {"Ta-rich": {"Ta": 0.0, "N": -2.7}, "N-rich": {"Ta": -2.7, "N": 0.0}}}, "values": {"migration barrier, eV": {"r²SCAN": 3.84, "PBEsol": 3.92, "RPBE": 3.65, "optB86b-vdW": 3.8, "HSE06": 4.01}, "vacancy's formation energy, eV": {"against pure Ta": {"r²SCAN": 2.78, "PBEsol": 2.95, "RPBE": 2.15, "optB86b-vdW": 2.82}, "Ta-rich": {"r²SCAN": 2.78, "PBEsol": 2.95, "RPBE": 2.15, "optB86b-vdW": 2.82}, "N-rich": {"r²SCAN": 0.08, "PBEsol": 0.26, "RPBE": 0.19, "optB86b-vdW": 0.14}}, "activation energy with equilibrium vacancies, eV": {"Ta-rich": {"r²SCAN": 6.84, "PBEsol": 7.06, "RPBE": 5.99, "optB86b-vdW": 6.81}, "N-rich": {"r²SCAN": 4.14, "PBEsol": 4.37, "RPBE": 4.03, "optB86b-vdW": 4.13}}, "binding energy of the lowest pair, eV": {"r²SCAN": -0.22, "PBEsol": -0.19, "RPBE": -0.19, "optB86b-vdW": -0.19}, "activation energy at a fixed concentration of vacancies, eV": {"r²SCAN": 4.06, "PBEsol": 4.11, "RPBE": 3.84, "optB86b-vdW": 3.99}, "the path's highest hop that moves the guest": {"in which": "the guest moves 2.84 Å", "its top over the lowest pair, eV": {"r²SCAN": 2.77, "PBEsol": 2.91, "RPBE": 2.6, "optB86b-vdW": 2.8}}, "directions": "That barrier is for travel within the (0 0 1) plane or any equivalent. A vacancy that goes further than 6.1 Å from the guest wasn't tried, and might open more directions at that barrier.", "migration barrier in all three dimensions (an upper bound), eV": {"r²SCAN": 4.03, "PBEsol": 4.13, "RPBE": 3.67, "optB86b-vdW": 4.02}, "agreement": "r²SCAN, PBEsol, RPBE and optB86b-vdW put the migration barrier from 3.65 to 3.92 eV, a spread of 7% of r²SCAN's value."}, "rates": {"about": "Each is log₁₀ of a rate in s⁻¹, as ν exp(−E/kT) with that functional's energy. ν is 3.5 THz, the frequency in a sine-shaped well of the limiting hop's r²SCAN height, length and mass. That leaves out the entropy and the number of equivalent hops, which can add two or more decades, and an error of 0.1 eV is 0.75 decades at 400 °C.", "one pair's passages over the highest saddle": {"100 °C": {"r²SCAN": -39.3, "PBEsol": -40.4, "RPBE": -36.8, "optB86b-vdW": -38.7}, "400 °C": {"r²SCAN": -16.2, "PBEsol": -16.8, "RPBE": -14.8, "optB86b-vdW": -15.9}, "800 °C": {"r²SCAN": -5.5, "PBEsol": -5.9, "RPBE": -4.6, "optB86b-vdW": -5.3}}}, "the lowest form, in r²SCAN": {"form": "The guest is on a site of Ta, 0.01 Å from its centre. Empty site: Ta (6.0 Å from the guest).", "guest's nearest atoms' distances, Å": {"N": [2.16, 2.16, 2.16, 2.16, 2.17, 2.17]}, "guest's Bader charge, e": 1.73, "guest's Bader volume, Å³": 8.5, "guest's moment, μB": 0.0, "relaxation volume, Å³": -5.7, "atoms around the guest (x y z from it, Å)": "N -0.55 -1.49 -1.46; N -0.55 -1.49 1.46; N -1.02 1.24 1.45; N -1.01 1.24 -1.45; N 1.59 0.28 1.45; N 1.59 0.28 -1.45; Ta 0.01 0.00 2.88; Ta 0.01 0.00 -2.88; Ta -0.01 -2.97 0.00; Ta -2.58 1.50 0.00; Ta 2.60 1.50 0.00; Ta 2.60 -1.48 -1.45; Ta 2.60 -1.48 1.45; Ta 0.00 3.00 1.45; Ta 0.00 3.00 -1.45; Ta -2.60 -1.52 1.45; Ta -2.60 -1.52 -1.45"}, "the highest saddle, in r²SCAN": {"on a hop in which": "an atom of Ta moves 2.86 Å", "that atom's nearest atoms' distances, Å": {"N": [1.92, 1.92, 2.43, 2.43]}, "guest's nearest atoms' distances, Å": {"N": [2.11, 2.11, 2.19, 2.19, 2.21, 2.21]}, "guest's Bader charge, e": 1.79, "guest's Bader volume, Å³": 8.6, "guest's moment, μB": 0.0, "relaxation volume, Å³": -2.4, "atoms around the guest (x y z from it, Å)": "N -0.54 -1.37 -1.51; N -0.54 -1.37 1.51; N 1.60 0.37 -1.45; N 1.60 0.37 1.45; N -1.01 1.33 -1.45; N -1.01 1.33 1.45; Ta 0.01 0.10 -2.88; Ta 0.01 0.10 2.88; Ta -2.56 1.59 0.00; Ta 2.60 1.58 0.00; Ta -2.53 -1.41 -1.45; Ta -2.53 -1.41 1.45; Ta 2.63 -1.38 -1.44; Ta 2.63 -1.38 1.44; Ta 0.01 3.09 -1.45; Ta 0.01 3.09 1.45"}, "path": {"about": "Energies here are r²SCAN's with the quicker settings, over form A, which is the lowest with the final ones. These hops can be repeated without end, and each round advances the guest by 2.6 Å along [0 1 0] on average.", "forms": {"A": {"energy, eV": 0.0, "form": "The guest is on a site of Ta, 0.01 Å from its centre. Empty site: Ta (6.0 Å from the guest)."}, "B": {"energy, eV": 0.05, "form": "The guest is on a site of Ta, 0.01 Å from its centre. Empty site: Ta (5.2 Å from the guest)."}, "C": {"energy, eV": 0.4, "form": "The guest is on a site of Ta, 0.09 Å from its centre. Empty site: Ta (2.9 Å from the guest)."}, "D": {"energy, eV": 0.05, "form": "The guest is on a site of Ta, 0.01 Å from its centre. Empty site: Ta (5.2 Å from the guest)."}}, "hops": [{"from": "A", "to": "B", "in which": "an atom of Ta moves 2.84 Å", "top, eV": 3.47}, {"from": "B", "to": "C", "in which": "an atom of Ta moves 2.85 Å", "top, eV": 3.72}, {"from": "C", "to": "C", "in which": "the guest moves 2.84 Å", "top, eV": 2.76}, {"from": "C", "to": "D", "in which": "an atom of Ta moves 2.86 Å", "top, eV": 3.82}, {"from": "D", "to": "A", "in which": "an atom of Ta moves 2.84 Å", "top, eV": 3.43}]}, "run_times": ["r²SCAN relaxation of the perfect supercell, in our DFT code (270 atoms): 568 s on 16 vCPUs (AMD EPYC).", "r²SCAN single points at the full cutoff, on the fine mesh with a search for lower electronic states, and on the coarse mesh, in our DFT code, 3 runs (269 to 270 atoms): 63 to 91 s each on one H200.", "single points in PBEsol, RPBE, optB86b-vdW, in our DFT code, 3 runs (269 to 270 atoms): 1,176 to 1,600 s each on 8 vCPUs (AMD EPYC, Intel Xeon).", "relaxations of a reference crystal or molecule in each functional, in our DFT code, 8 runs (1 to 6 atoms): 5 to 84 s each on 8 vCPUs (AMD EPYC, Intel Xeon).", "a search for forms and paths with the learned potential PET-OMat-S 1.0, which only proposes structures (269 atoms): 2,470 s on 8 vCPUs (AMD EPYC).", "a stretch of the search for the lowest path, which is many r²SCAN relaxations and elastic bands, in our DFT code, 12 runs (269 atoms): 1,750 to 7,246 s each on 16 vCPUs (AMD EPYC, Intel Xeon).", "r²SCAN single points at the full cutoff, on the fine mesh with a search for lower electronic states, and on the coarse mesh, in our DFT code, 6 runs (269 atoms): 83 to 177 s each on one H100.", "single points in PBEsol, RPBE, optB86b-vdW, in our DFT code (269 atoms): 4,981 s on 32 vCPUs (AMD EPYC 9755).", "single points in HSE06, in our DFT code (269 atoms): 234 s on one H100.", "a search for single sites' forms with the learned potential PET-OMat-S 1.0, which only proposes structures, 2 runs (269 to 270 atoms): 544 to 2,452 s each on 4 vCPUs (AMD EPYC, Intel Xeon).", "r²SCAN relaxations of one site, in our DFT code (270 atoms): 1,633 s on 16 vCPUs (AMD EPYC).", "r²SCAN relaxations of one site, in our DFT code (269 atoms): 1,953 s on 8 vCPUs (AMD EPYC)."]}